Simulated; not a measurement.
{"formula": "Zr4CN3", "space_group": "Pm-3m", "property": "pair of antisites", "of": {"defect": "C and N on each other's sites", "charge": 0}, "method": {"name": "r²SCAN supercell, relaxed in a fixed cell", "program": "dft", "known_error": "It wasn't checked against measurement; in our tests larger cells changed it by up to 0.52 eV, and may change it by more where the two atoms aren't neighbours or leave their sites."}, "notes": ["Two nearby atoms of unlike elements, from among C and N, were exchanged in a supercell of 72 atoms that repeats every 10.3 Å, and all atoms were relaxed in the fixed cell."], "caution": "Some of these results are doubtful; see the notes after them.", "values": {"energy_to_exchange_two_nearby_atoms_eV": -0.03}, "structure": {"cell": {"a": 4.617}, "sites": [["Zr", "1a", 0, 0, 0], ["Zr", "3c", 0, 0.5, 0.5], ["C", "1b", 0.5, 0.5, 0.5], ["N", "3d", 0.5, 0, 0]], "relaxed_in": "r²SCAN", "starting_structure": "a calculated one from the Alexandria database"}, "ground_state": {"method": "r²SCAN", "program": "dft", "energy_above_hull_meV_per_atom": 5, "magnetic_order": "none"}, "notes_on_the_results": {"notes": ["The pair is C–N (3.26 Å), whose exchange takes −0.03 eV. Since that is below zero, the crystal is lower with some atoms exchanged than in this order.", "The mean distance to the atoms that were nearest to each site goes from 2.31 to 2.33 Å with N on C's site (6 Zr) and from 2.31 to 2.29 Å with C on N's site (6 Zr).", "A learned potential (PET-OMat) gave DFT its first guess, and found no other low minimum by pushing the atoms around this pair, leaving aside any in which it goes back. The relaxation kept any symmetry that the pair has, which may be all that stops its atoms from going back."]}, "run_times": {"this_property": ["The learned potential PET-OMat, relaxations of a supercell with an antisite pair (72 atoms, 1 defect position): 21 s on 16 vCPUs (AMD EPYC).", "r²SCAN relaxation in a fixed cell, 2 runs (72 atoms, 3×3×3 k-mesh, 4 steps): 1.9 to 2.1 min each on 16 vCPUs (Intel Xeon).", "r²SCAN single point, 3 runs (72 atoms): from 74 s (3×3×3 k-mesh, spin-polarised) to 6.8 min (162 k-points) on 16 vCPUs (Intel Xeon), summing to 11 min.", "r²SCAN single point, 2 runs (8 atoms): 12 s (1,458 k-points) and 25 s (243 k-points) on 4 vCPUs (Intel Xeon).", "Together these used 4.0 vCPU-hours.", "Its runs, timed or not, include those on the perfect crystal."]}}